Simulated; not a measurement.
{"formula": "SiC", "crystal": "3C-SiC", "space_group": "F-43m", "property": "how much a point defect lowers the lattice thermal conductivity", "of": {"defect": "As on Si's site", "site": "4a (0, 0, 0)", "charge": 1, "unpaired_electrons": 0, "guest's_distance_from_that_site_in_r²SCAN_Å": 0.0, "masses_amu": {"As": 74.9, "Si": 28.1}, "1e20_per_cm3_as_percent_of_the_atoms": 0.1}, "series": ["Defects on Si's site in 3C-SiC, at a charge of +1, as scatterers of heat", "As on Si's site in 3C-SiC, at each charge, as a scatterer of heat", "As on Si's site in different crystals, at a charge of +1, as a scatterer of heat"], "method": {"programs": "VASP 6.6.1 for the forces, phono3py 4.13 for three-phonon scattering and the Boltzmann equation, FourPhonon 1.3 for four-phonon scattering, and our own scripts for the sum over the three lowest branches, isotope scattering (by Tamura's formula), relaxations, force constants and T-matrix", "steps": ["The defect's spin and starting structure were taken from a separate search of ours in VASP, among several structures. By that search's energies in r²SCAN, set against HSE06's band edges, this is its stable charge for Fermi levels from 0 to 2.19 eV above the valence-band top, in a gap of 2.23 eV.", "It was relaxed in r²SCAN in supercells of 64 and 216 sites, and from r²SCAN's structure in HSE06 and in PBEsol in 64, each at that method's own lattice constants, in a uniform background charge. Since one k-point can distort a defect in the small supercell, r²SCAN relaxed it there with 4 symmetric ones, and the force that one alone then leaves was taken out of the other two methods' relaxations. Its distances and stretching constants are given for the large supercell in r²SCAN, and for the small one in the other two.", "In each of those, force constants were calculated for the guest and its first neighbours, and for any far-moved or spin-bearing atoms and their neighbours, by moves of ±0.02 Å, with symmetry used for equivalent atoms. In r²SCAN's small supercell that was done for the nearest 17 atoms, out to about the second neighbours, and every method takes the outer ones' part from there. HSE06 and PBEsol take the change from the small supercell to the large one from r²SCAN. Further out, to about 8 Å, the change in the force constants comes from the defect's strain and the pure crystal's third-order constants.", "Each phonon's rate of scattering is the T-matrix's, which holds to all orders for one defect in an endless crystal (after Mingo and others, 2010). It's averaged over the defect's orientations, multiplied by the concentration, and added to the phonon's other rates. A rate that is given for a frequency is a weighted mean over the phonons within about 12% of it, each scaled to it as the fourth power (or within about 20% and as the square, for the pure crystal's). So near a sharp resonance it can be far from the rate at that very frequency. Mass and bonds interfere, so their separate parts don't add up to the whole. A resonance here is a frequency at which one scattering channel's phase shift rises through an odd multiple of π/2, where that channel scatters as strongly as it can. It may be sharp or very broad, and is counted only if the shift goes on by at least 0.1π before it falls back. The shifts are found with the crystal's spectrum smoothed over about 0.2% of its highest frequency, so a resonance that needs a sharper feature of that spectrum, such as a flat band's edge, isn't counted. In 200 tests on coarser grids of frequencies and wavevectors, 96% gave the same result within 3%. In the others the lowest resonance moved by up to 60%, or was found on only one grid.", "The pure crystal was relaxed in each method, at 0 K and with no thermal expansion. HSE06's was relaxed in r²SCAN with the hybrid's change in the forces and stress added, as found in a supercell of 64 atoms.", "Its harmonic force constants come from moving each atom by ±0.02 Å, in r²SCAN in a supercell of 216 atoms. HSE06's and PBEsol's are those, plus the method's own difference from r²SCAN in 64 atoms. Each supercell has one k-point, away from Γ, and a cutoff of 420 eV. The dipoles' long-range part has VASP's Born charges in PBEsol, and the electronic permittivity in r²SCAN from our DFT code. It's multiplied by 1.02 in HSE06 and 0.92 in PBEsol, as fitted to their distant force constants.", "Its third- and fourth-order constants were fitted to the forces in small, randomly shaken supercells, in r²SCAN and in PBEsol. HSE06 has no fit of its own. It takes r²SCAN's, with the third order multiplied by 1.02, the ratio of the two methods' cubic forces in one shaken supercell.", "The conductivity is the lattice's alone, with three-phonon, four-phonon and natural isotope scattering, and is a mean over directions unless one is named. Relaxation times were summed over a mesh of 29,791 wavevectors, except in the three lowest branches, which our own script summed over 6,000 distinct ones that crowd towards Γ. There the three- and four-phonon rates are interpolated, with the three-phonon ones near Γ calculated on meshes two and four times as fine. For longer waves than were calculated, both are taken to fall as the square of the frequency. What the full solution of the Boltzmann equation adds to the relaxation times' result was taken from a mesh of 9,261 wavevectors, and the tunnelling between branches was added."], "known_error": "This method missed our pass mark against measurements at 300 K. For 11 impurities that give few free carriers, r²SCAN's added thermal resistivity is typically off by a factor of 1.6, either way, where the mark was 1.5. The worst three are off by 2.5 to 3, and the conductivity itself typically by 22%. Of 21 pairs of their samples that differ clearly, 15 are in the right order. A twelfth impurity gave no result. It's much worse for dopants that give free carriers. For five in Si, 3C-SiC and GaN, the measured added resistivity is typically four times r²SCAN's, and can be far more, probably because the carriers' own scattering is left out. So these values aren't those of a crystal with that many free carriers. The change in the force constants is cut off beyond the nearest atoms, in every method alike. Against r²SCAN's own forces for a frozen sound wave, on ten dopants, that put the bonds' part of the scattering off by about 10% in the middle of the acoustic band, and by a typical factor of 1.5 (2.7 at worst) at the lowest frequencies tested, either way. Against published calculations of 12 defects, r²SCAN's added resistivity is within 40% for nine. For three shallow dopants it's about two to four times smaller than theirs, which we haven't explained."}, "results": {"r²SCAN": {"mean_conductivity_at_300_K_without_free_carriers_W_per_m_K": {"pure": 477, "1e17 per cm³": 476, "1e18 per cm³": 466, "1e19 per cm³": 402, "1e20 per cm³": 241, "1e21 per cm³": 96.3}, "defects_per_cm3_that_lower_it_by": {"a tenth": 5.4e+18, "half": 1e+20}, "with_1e20_defects_per_cm3": {"fall_at_300_K_percent": 49, "added_thermal_resistivity_at_300_K_m_K_per_kW": 2.1, "conductivity_at_300_K_with_part_of_the_scattering_W_per_m_K": {"the change of mass alone": 239, "the change of the bonds alone": 461}, "other_conductivities_W_per_m_K": {"at 200 K": {"pure": 921, "with_defects": 365}, "at 400 K": {"pure": 317, "with_defects": 184}, "at 600 K": {"pure": 190, "with_defects": 128}, "with boundaries that limit free paths to 20 nm, at 300 K": {"pure": 37.9, "with_defects": 31.2}, "with boundaries that limit free paths to 100 nm, at 300 K": {"pure": 115, "with_defects": 70.7}, "with boundaries that limit free paths to 1000 nm, at 300 K": {"pure": 282, "with_defects": 127}}, "below_which_half_of_the_heat_is_carried_by_relaxation_times_at_300_K": {"frequency_THz": {"pure": 5.7}, "free_path_nm": {"pure": 470}}, "mean_scattering_rates_of_phonons_at_300_K_per_ns": {"2 THz": {"by_the_defects": 0.21, "by_their_mass_alone": 0.21, "by_their_bonds_alone": 0.0027, "in_the_pure_crystal": 1.9}, "3 THz": {"by_the_defects": 1.3, "by_their_mass_alone": 1.4, "by_their_bonds_alone": 0.019, "in_the_pure_crystal": 9.2}, "4 THz": {"by_the_defects": 6.1, "by_their_mass_alone": 6.4, "by_their_bonds_alone": 0.075, "in_the_pure_crystal": 8.1}, "6 THz": {"by_the_defects": 110, "by_their_mass_alone": 120, "by_their_bonds_alone": 0.44, "in_the_pure_crystal": 25}, "8 THz": {"by_the_defects": 120, "by_their_mass_alone": 120, "by_their_bonds_alone": 1.9, "in_the_pure_crystal": 28}, "12 THz": {"by_the_defects": 49, "by_their_mass_alone": 51, "by_their_bonds_alone": 4.3, "in_the_pure_crystal": 100}}}, "lowest_resonance": "none up to 13 THz, below which over 90% of the pure crystal's heat is carried", "the_guest's_neighbours": [{"to": "4 C", "distance_Å": 1.93, "stretching_constant_eV_per_Å2": 10.5}], "Si's_neighbours_in_the_pure_crystal": [{"to": "4 C", "distance_Å": 1.89, "stretching_constant_eV_per_Å2": 10.0}], "principal_stiffnesses_against_moving_that_atom_alone_eV_per_Å2": {"As": [28.6, 28.6, 28.6], "Si in the pure crystal": [26.3, 26.3, 26.3]}}, "HSE06": {"mean_conductivity_at_300_K_without_free_carriers_W_per_m_K": {"pure": 517, "1e17 per cm³": 516, "1e18 per cm³": 505, "1e19 per cm³": 433, "1e20 per cm³": 254, "1e21 per cm³": 99.1}, "defects_per_cm3_that_lower_it_by": {"a tenth": 5.2e+18, "half": 9.5e+19}, "with_1e20_defects_per_cm3": {"fall_at_300_K_percent": 51, "added_thermal_resistivity_at_300_K_m_K_per_kW": 2.0, "conductivity_at_300_K_with_part_of_the_scattering_W_per_m_K": {"the change of mass alone": 251, "the change of the bonds alone": 499}, "other_conductivities_W_per_m_K": {"at 200 K": {"pure": 986, "with_defects": 379}, "at 400 K": {"pure": 344, "with_defects": 195}, "at 600 K": {"pure": 207, "with_defects": 136}, "with boundaries that limit free paths to 20 nm, at 300 K": {"pure": 39.1, "with_defects": 32.2}, "with boundaries that limit free paths to 100 nm, at 300 K": {"pure": 121, "with_defects": 74.2}, "with boundaries that limit free paths to 1000 nm, at 300 K": {"pure": 305, "with_defects": 135}}, "below_which_half_of_the_heat_is_carried_by_relaxation_times_at_300_K": {"frequency_THz": {"pure": 5.8}, "free_path_nm": {"pure": 510}}, "mean_scattering_rates_of_phonons_at_300_K_per_ns": {"2 THz": {"by_the_defects": 0.21, "by_their_mass_alone": 0.21, "by_their_bonds_alone": 0.0024, "in_the_pure_crystal": 1.9}, "3 THz": {"by_the_defects": 1.3, "by_their_mass_alone": 1.4, "by_their_bonds_alone": 0.017, "in_the_pure_crystal": 8.5}, "4 THz": {"by_the_defects": 6.0, "by_their_mass_alone": 6.4, "by_their_bonds_alone": 0.069, "in_the_pure_crystal": 7.4}, "6 THz": {"by_the_defects": 110, "by_their_mass_alone": 120, "by_their_bonds_alone": 0.41, "in_the_pure_crystal": 22}, "8 THz": {"by_the_defects": 120, "by_their_mass_alone": 120, "by_their_bonds_alone": 1.8, "in_the_pure_crystal": 28}, "12 THz": {"by_the_defects": 49, "by_their_mass_alone": 51, "by_their_bonds_alone": 4.2, "in_the_pure_crystal": 91}}}, "lowest_resonance": "none up to 13 THz, below which over 90% of the pure crystal's heat is carried", "the_guest's_neighbours": [{"to": "4 C", "distance_Å": 1.92, "stretching_constant_eV_per_Å2": 11.6}], "Si's_neighbours_in_the_pure_crystal": [{"to": "4 C", "distance_Å": 1.88, "stretching_constant_eV_per_Å2": 10.5}], "principal_stiffnesses_against_moving_that_atom_alone_eV_per_Å2": {"As": [29.9, 29.9, 29.9], "Si in the pure crystal": [27.0, 27.0, 27.0]}}, "PBEsol": {"mean_conductivity_at_300_K_without_free_carriers_W_per_m_K": {"pure": 463, "1e17 per cm³": 462, "1e18 per cm³": 453, "1e19 per cm³": 391, "1e20 per cm³": 229, "1e21 per cm³": 89.8}, "defects_per_cm3_that_lower_it_by": {"a tenth": 5.6e+18, "half": 9.7e+19}, "with_1e20_defects_per_cm3": {"fall_at_300_K_percent": 50, "added_thermal_resistivity_at_300_K_m_K_per_kW": 2.2, "conductivity_at_300_K_with_part_of_the_scattering_W_per_m_K": {"the change of mass alone": 228, "the change of the bonds alone": 446}, "other_conductivities_W_per_m_K": {"at 200 K": {"pure": 892, "with_defects": 346}, "at 400 K": {"pure": 306, "with_defects": 175}, "at 600 K": {"pure": 182, "with_defects": 121}, "with boundaries that limit free paths to 20 nm, at 300 K": {"pure": 37.5, "with_defects": 30.9}, "with boundaries that limit free paths to 100 nm, at 300 K": {"pure": 113, "with_defects": 70.5}, "with boundaries that limit free paths to 1000 nm, at 300 K": {"pure": 279, "with_defects": 127}}, "below_which_half_of_the_heat_is_carried_by_relaxation_times_at_300_K": {"frequency_THz": {"pure": 5.5}, "free_path_nm": {"pure": 510}}, "mean_scattering_rates_of_phonons_at_300_K_per_ns": {"2 THz": {"by_the_defects": 0.24, "by_their_mass_alone": 0.25, "by_their_bonds_alone": 0.0033, "in_the_pure_crystal": 2.6}, "3 THz": {"by_the_defects": 1.6, "by_their_mass_alone": 1.6, "by_their_bonds_alone": 0.024, "in_the_pure_crystal": 8.7}, "4 THz": {"by_the_defects": 7.9, "by_their_mass_alone": 8.2, "by_their_bonds_alone": 0.093, "in_the_pure_crystal": 7.2}, "6 THz": {"by_the_defects": 150, "by_their_mass_alone": 160, "by_their_bonds_alone": 0.54, "in_the_pure_crystal": 25}, "8 THz": {"by_the_defects": 95, "by_their_mass_alone": 93, "by_their_bonds_alone": 2.8, "in_the_pure_crystal": 32}, "12 THz": {"by_the_defects": 46, "by_their_mass_alone": 50, "by_their_bonds_alone": 3.1, "in_the_pure_crystal": 100}}}, "lowest_resonance": "none up to 13 THz, below which over 90% of the pure crystal's heat is carried", "the_guest's_neighbours": [{"to": "4 C", "distance_Å": 1.93, "stretching_constant_eV_per_Å2": 10.7}], "Si's_neighbours_in_the_pure_crystal": [{"to": "4 C", "distance_Å": 1.89, "stretching_constant_eV_per_Å2": 10.1}], "principal_stiffnesses_against_moving_that_atom_alone_eV_per_Å2": {"As": [27.3, 27.3, 27.3], "Si in the pure crystal": [25.2, 25.2, 25.2]}}}, "agreement": "At 300 K, 1e20 of these defects per cm³ lower the mean conductivity by 49% in r²SCAN, 51% in HSE06 and 50% in PBEsol. So the methods agree closely on the added resistivity, whose largest value is 1.10 times the smallest. Beside that of the Si that it replaces, the guest's mean stiffness is 9% higher in r²SCAN, 11% higher in HSE06 and 8% higher in PBEsol. In every method the change of mass alone scatters more than that of the bonds. None of them has a resonance in the range that was searched.", "structure": {"host": {"cell_in_Å": {"r²SCAN": {"a": 4.354}, "HSE06": {"a": 4.344}, "PBEsol": {"a": 4.358}}, "sites_in_r²SCAN": [["Si", "4a", 0.0, 0.0, 0.0], ["C", "4c", 0.25, 0.25, 0.25]], "starting_structure": "a measured one from the Crystallography Open Database"}, "the_guest's_place_in_r²SCAN_as_fractions_of_the_cell": [0.0, 0.0, 0.0], "nearby_atoms_in_r²SCAN_in_Å_from_the_guest_with_x_along_a_and_y_in_the_plane_of_a_and_b": [["As", 0.0, 0.0, 0.0], ["C", 1.11, 1.11, 1.11], ["C", -1.11, -1.11, 1.11], ["C", -1.11, 1.11, -1.11], ["C", 1.11, -1.11, -1.11], ["Si", 2.2, 2.2, -0.01], ["Si", -2.2, -2.2, -0.01], ["Si", -2.2, -0.01, -2.2], ["Si", 0.01, 2.2, -2.2], ["Si", 2.2, -0.01, 2.2], ["Si", 0.01, -2.2, 2.2], ["Si", 2.2, -2.2, 0.01], ["Si", -0.01, -2.2, -2.2], ["Si", 2.2, 0.01, -2.2], ["Si", -2.2, 2.2, 0.01], ["Si", -2.2, 0.01, 2.2], ["Si", -0.01, 2.2, 2.2]]}, "notes": {"on all the methods": ["These values are for this defect alone, spread at random, with no clusters or precipitates. The higher concentrations may be far more than the crystal can dissolve.", "A charged defect comes with free carriers or with other defects that balance its charge, and their own scattering is left out, as is any heat that carriers conduct. For a shallow dopant, the free carriers can scatter more than the dopant does.", "The charge's pull on the ions is included only within the supercell. In 16 tests in r²SCAN, carrying it on to 11 Å by Coulomb's law typically raised the added resistivity by about 10% (from −4 to +21%), so it's probably a little low here, unless other charges screen that pull. The rates at the lowest frequencies typically rose by half, and at most nearly threefold, while some others fell. In 56 more tests it moved the lowest resonance by over 10% in about a tenth, and at most by a factor of two.", "Spin–orbit coupling is left out.", "In r²SCAN, the added resistivity at 1e20 per cm³ changes by 4.6% without the finest mesh of wavevectors, by relaxation times, and by 1.7% if the second neighbours' own force constants come from the strain alone.", "The pure crystal's own force constants and scattering rates were calculated once beforehand, in 93 core-hours, which the runs below leave out.", "VASP prints its BRMIX warning once in a charged cell's first, rough run, since that starts from neutral atoms' density. That one is harmless."]}, "run_times": ["r²SCAN relaxation in VASP, 2 runs (64 to 216 atoms): 146 to 343 s each on 32 vCPUs (Intel Xeon).", "r²SCAN relaxation in VASP (64 atoms): 37 s on 16 vCPUs (Intel Xeon).", "r²SCAN force constants in VASP (64 atoms): 329 s on 16 vCPUs (AMD EPYC).", "the change in the force constants, and the supercell's stability, 4 runs: 2 to 3 s each on 4 vCPUs (AMD EPYC).", "r²SCAN force constants in VASP, 2 runs (216 atoms): 820 to 826 s each on 32 vCPUs (AMD EPYC, Intel Xeon).", "the T-matrix, and the Boltzmann equation in phono3py, 3 runs: 267 to 543 s each on 16 vCPUs (AMD EPYC).", "the scattering's phase shifts, for any resonances, 3 runs: 66 to 106 s each on 16 vCPUs (AMD EPYC, Intel Xeon).", "HSE06 relaxation in VASP (64 atoms): 176 s on 16 vCPUs (AMD EPYC).", "HSE06 force constants in VASP (64 atoms): 682 s on 16 vCPUs (AMD EPYC).", "PBEsol relaxation in VASP (64 atoms): 33 s on 16 vCPUs (AMD EPYC).", "PBEsol force constants in VASP (64 atoms): 148 s on 16 vCPUs (Intel Xeon)."]}